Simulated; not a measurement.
{"formula": "LaCu2F8", "space_group": "C2", "property": "lattice thermal conductivity", "of": {"temperature_K": 300}, "method": {"name": "harmonic phonons by finite displacements in r²SCAN", "program": "Our DFT code for the forces and phonopy 4.13 for the interpolation, with our own scripts for the force constants and sums", "known_error": "In our tests of r²SCAN, 11 of 136 crystals with a measured structure had an imaginary mode, and in 7 crystals whose lowest mode was at 20i to 73i cm⁻¹, VASP's lay within 9 cm⁻¹ of it."}, "notes": ["The electrons are smeared by 0.15 eV, which weakens any anomaly that comes from the Fermi surface.", "The k-points can move a metal's low modes far: in our tests a denser mesh raised one by half in one metal, and made a large imaginary one real in another.", "The spectrum is that of this magnetic state, and weak moments that the real metal lacks could hide an instability.", "The remaining notes are on the crystal's structure and ground state.", "Without a U, r²SCAN can turn an insulating oxide or halide with moments into a metal.", "r²SCAN can give a metal moments that are too large, or that the real one lacks, and can choose the wrong order."], "caution": "Some of these results are doubtful; see the notes after them.", "structure": {"cell": {"a": 11.654, "b": 4.739, "c": 5.442, "beta": 107.66}, "sites": [["La", "2a", 0, 0, 0], ["Cu", "4c", 0.2451, 0.0688, 0.7409], ["F", "4c", 0.0938, 0.2065, 0.7115], ["F", "4c", 0.0994, 0.4288, 0.1965], ["F", "4c", 0.1848, 0.9033, 0.3961], ["F", "4c", 0.1865, 0.7643, 0.9273]], "relaxed_in": "r²SCAN", "starting_structure": "a calculated one from the Alexandria database"}, "values": {"conductivity_W_per_m_K": null}, "ground_state": {"method": "r²SCAN", "program": "our DFT code", "energy_above_hull_meV_per_atom": 69, "magnetic_order": "antiferromagnetic", "kind_of_order_is_decided_in_this_method": false}, "notes_on_the_results": {"notes": ["No conductivity was calculated, since the Boltzmann equation needs every phonon to be real.", "The imaginary modes weren't calculated again with more k-points, although too few can make one where the bands are steep.", "There are imaginary modes at 2 of the 6 wavevectors that were calculated. The lowest calculated mode is 103i cm⁻¹ at Γ. It has 96% of its kinetic energy on F. F moves furthest. So in r²SCAN the crystal would distort at 0 K, but that functional can invent such a mode in a magnetic metal. In our test it gave a stable ferromagnet (hcp Co) a mode of about 250i cm⁻¹ in two codes, where PBEsol has a real one at 266 cm⁻¹.", "The remaining notes are on the crystal's structure and ground state.", "The crystal's relaxation began in space group I222 with 11 atoms in the primitive cell, and didn't keep that symmetry.", "The magnetic order is undecided, since a start with parallel spins from this structure ends lower.", "Against the structure on which the magnetic orders were first compared, the lowest one's relaxation strains the crystal by up to 9.8% and shifts atoms by up to 0.84 Å.", "Relaxed from the crystal's structure, a start with parallel spins ends as low or lower, so the magnetic order is in doubt.", "The ground state's Fermi level lies about 0.1 eV above a gap of about 1.1 eV, with 1 electron between them for every 11 atoms, and about 0.2 eV below a gap of about 0.7 eV, with 1 hole between them for every 11 atoms."]}, "run_times": {"this_property": ["Our DFT code, r²SCAN single point, 152 runs (spin-polarised): from 31 s (11 atoms, 480 k-points) to 4.0 min (22 atoms, 240 k-points) on 16 vCPUs, summing to 3.6 h.", "phonopy, phonon spectrum and thermal properties from given force constants (11 atoms): 2 s on 4 vCPUs (Intel Xeon).", "phonopy, phonon density of states from given force constants (11 atoms): 2 s on 4 vCPUs (Intel Xeon).", "Together these used 58 vCPU-hours."]}}